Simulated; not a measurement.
{"material": "amorphous Ge₂₃As₂₀In₆S₅₁", "nominal_atomic_percent": {"As": 20.0, "Ge": 23.0, "In": 6.0, "S": 51.0}, "how_its_cells_were_made": "A learned potential (a NEP) cooled 6 melts of about 100 atoms (starting temperature 1200 K) at 0.7 K/ps, under 0.3 GPa, and another, PET-MAD, annealed them. VASP, in r²SCAN+rVV10 without spin, then relaxed each glass's atoms and volume at 0 K. The melts were cooled under a load, which was chosen to bring six trial glasses near their measured densities. So fast a quench leaves more disorder than a real glass has, and the composition may really crystallise or unmix.", "cell": "Number 3 of 6. One cell's values scatter about the glass's.", "atoms_in_the_cell": {"As": 20, "Ge": 23, "In": 6, "S": 51}, "structure": {"method": "A learned potential's quench, last relaxed in r²SCAN+rVV10 by our DFT code.", "cubic_cell_side_angstrom": 13.801, "positions_angstrom": {"As": [[0.92, 5.25, 2.69], [0.66, 9.76, 4.12], [8.78, 8.11, 11.27], [1.56, 5.41, 5.1], [4.38, 6.56, 3.72], [13.44, 13.25, 3.02], [2.55, 10.09, 7.22], [2.5, 12.21, 8.53], [9.59, 10.24, 12.31], [13.54, 10.94, 2.15], [13.04, 11.1, 7.12], [13.63, 7.63, 6.43], [8.6, 3.26, 7.49], [1.24, 11.61, 5.7], [0.47, 9.24, 8.27], [11.14, 2.81, 7.65], [3.13, 4.47, 3.35], [12.03, 10.05, 12.47], [12.32, 9.43, 5.36], [8.35, 12.27, 5.13]], "Ge": [[4.73, 1.99, 0.54], [4.3, 13.39, 11.56], [10.95, 6.87, 11.62], [11.0, 13.77, 2.56], [7.63, 6.24, 7.9], [12.34, 8.83, 0.91], [7.5, 9.8, 7.54], [7.45, 10.07, 4.34], [8.97, 5.98, 0.2], [9.71, 7.6, 2.98], [10.49, 3.5, 11.97], [9.06, 1.75, 2.0], [3.31, 7.8, 1.92], [7.77, 0.35, 12.96], [2.92, 4.18, 11.93], [2.76, 7.68, 12.36], [5.17, 0.28, 9.24], [2.27, 13.42, 13.68], [1.95, 10.97, 0.86], [6.35, 2.29, 4.0], [4.36, 2.04, 6.22], [4.1, 6.24, 9.49], [7.46, 11.98, 10.18]], "In": [[11.06, 5.55, 5.63], [10.99, 0.15, 9.83], [12.41, 0.61, 13.22], [8.74, 11.47, 1.63], [0.42, 11.1, 10.62], [2.58, 3.16, 8.62]], "S": [[8.51, 4.16, 12.85], [10.07, 9.19, 1.42], [2.29, 5.58, 8.43], [8.14, 4.62, 9.29], [3.45, 10.04, 2.25], [6.16, 3.09, 1.92], [9.54, 1.97, 10.67], [5.15, 0.55, 4.78], [1.98, 2.46, 10.88], [5.46, 6.7, 7.71], [5.49, 3.8, 5.42], [2.18, 2.0, 6.47], [5.94, 9.66, 5.94], [1.13, 7.29, 1.82], [4.45, 12.8, 7.55], [10.19, 11.87, 3.78], [3.1, 3.5, 0.24], [11.43, 4.98, 10.56], [9.11, 11.29, 7.03], [10.88, 12.7, 0.48], [6.75, 10.09, 2.29], [7.69, 7.59, 13.14], [11.69, 3.18, 5.51], [12.01, 6.59, 7.62], [8.5, 1.98, 4.28], [4.89, 4.82, 11.02], [11.17, 6.35, 0.0], [11.65, 6.67, 3.48], [5.98, 1.85, 12.52], [13.12, 13.76, 10.99], [12.48, 8.35, 11.04], [6.41, 12.17, 12.15], [5.1, 2.41, 8.37], [8.32, 5.96, 2.31], [0.41, 0.61, 1.21], [2.8, 7.32, 5.17], [6.38, 10.22, 9.41], [1.4, 9.43, 12.95], [10.91, 0.55, 7.42], [3.67, 8.25, 10.38], [9.68, 11.55, 10.35], [8.87, 8.08, 8.0], [8.48, 5.11, 6.05], [7.41, 0.02, 8.99], [4.4, 7.39, 13.79], [3.95, 0.11, 1.4], [8.9, 8.41, 4.83], [1.44, 5.88, 12.11], [3.27, 11.5, 10.56], [7.51, 13.68, 1.53], [11.89, 2.96, 13.58]]}}, "density": {"method": "The volume that VASP's r²SCAN+rVV10 gave after the learned potential's quench.", "known_error": "It was about 4% under the measured density in 32 chalcogenide glasses and films.", "g_per_cm3": 3.47}, "thermal_conductivity": {"method": "Calculated by the harmonic theory of Allen and Feldman, in r²SCAN+rVV10 without spin, by our plane-wave PAW DFT code. That relaxed the cell's atoms again at its volume, to 0.003 eV/Å, and found its force constants by perturbation theory, at 300 eV and Γ. They were interpolated to 4×4×4 wavevectors, with the long-ranged forces of the Born charges. A mode's diffusivity sums its couplings to the others by the heat flux, and we gave that sum's delta function a Gaussian's standard deviation of 0.56 meV, which is four spacings of the lower half of the modes. The modes have Bose–Einstein statistics, and the structure is frozen at every temperature. Anharmonicity, the long free paths of sound waves, any electrons' heat and a film's interfaces are left out.", "known_error": "It usually reads low, and it failed its check on changes. For about 35 chalcogenide glasses and films at room temperature, it gave a median of about 0.75 of the measured value, and 0.6 to 1.15 for eight in ten. Most bulk selenides read about 0.7, as did Ge₂Sb₂Te₅, the best-measured film, while one laboratory's films and two Te-rich glasses mostly read high. It followed the changes among bulk Ge–Ga–Se glasses, but among like tellurides it did worse than assuming none. Other temperatures are unchecked, and many such glasses soften or crystallise below 600 K.", "at_300_k_w_per_m_k": 0.185, "along_x_y_and_z_at_300_k_w_per_m_k": [0.137, 0.189, 0.228], "by_temperature_w_per_m_k": {"100 K": 0.153, "150 K": 0.169, "200 K": 0.177, "250 K": 0.182, "300 K": 0.185, "400 K": 0.188, "500 K": 0.189, "600 K": 0.19}}, "dielectric_response": {"method": "Perturbation theory in r²SCAN+rVV10 by our DFT code, on one shifted k-point, with the ions' part from the harmonic modes at Γ. One soft mode can dominate that part in a cell.", "known_error": "These weren't checked against measurements, and defect levels in a quenched cell's gap can inflate them. In 99 chalcogenide cells the electronic constant was a median 6% above that of a method in VASP, and the static one 9%.", "electronic_dielectric_constant": 6.8, "static_dielectric_constant": 10.6, "mean_born_charges_e": {"As": 0.44, "Ge": 2.42, "In": 2.71, "S": -1.58}}, "run_times": ["r²SCAN+rVV10 relaxation, perturbation theory with a field and Allen–Feldman sums in our DFT code (100 atoms): 680 s on 16 vCPUs (AMD EPYC)."]}